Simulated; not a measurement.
{"step": "CC(O)CHC(C)O* → CCCHC(C)O* + O*", "face": "η₂-CuAl(001)", "about": "Part of a network of reactions for the thermal atomic layer deposition of CuAl on itself. The slab was cut from the crystal at rev-vdW-DF2's lattice (a = 12.064, b = 4.085, c = 6.914 Å), and is 11.3 Å thick, with its lowest 70% of atoms held and Al and Cu outermost. That cell is monoclinic, with β = 124.9°. In rev-vdW-DF2 it had the lowest surface energy of 43 endings of 6 low-index faces that aren't polar, each in its smallest cell, at chemical potentials midway between those of the film's equilibria with its two neighbouring solids. In rev-vdW-DF2's tests of this slab with Cl, CO and an adatom, a finer k-mesh than the energies' moved an energy of adsorption by up to 0.02 eV (1.6%), a wider cell (where the site was the same) by 0.01 eV (1.1%), and more held layers by 0.05 eV (3.6%), where the percentages are of those energies' mean size. The film is taken to be this form of the crystal, though it may grow in another, or be amorphous.", "method": "Plane-wave PAW DFT in our DFT code. rev-vdW-DF2 made the structures and vibrations, from starts that learned potentials proposed, and r²SCAN+rVV10, optB88-vdW and RPBE are single points on those structures. optB88-vdW is close kin to rev-vdW-DF2, so their agreement shows little, and RPBE has no dispersion, so it binds large fragments too weakly. A star marks what is adsorbed. Each fragment is alone in its cell on a clean face, where a film that grows is crowded and rough. Energies are electronic, with no zero-point energy unless they say so. The slab is Al60Cu55, with its lowest 80 atoms held, in a cell of 1.23 nm² by 27.5 Å, with a dipole correction. Its k-mesh is 2×2 shifted for structures and 3×3 shifted for energies, which are extrapolated from a Gaussian smearing of 0.2 eV. Each energy had a search for lower electronic states. rev-vdW-DF2's also tested for a magnet, and the other methods have spin only where it found one. Wavenumbers are with the slab held still, so by the reduced mass the stretch of a bond to one of its atoms is too low, by up to about half where that atom is much the lighter. Reactants and products are each at their lowest found, and apart, from runs that aren't among those timed here. Atoms count as bonded within 1.22 times the sum of their covalent radii plus 0.1 Å, and hollows of different stacking aren't told apart.", "search": "The learned potential PET-MAD began 18 scans and 40 guesses with the bonds half made, and refined the lowest, which it also tried at 24 other places. Another learned potential climbed from 32 copies of the lowest tops. DFT tried 4 of the lowest paths, and a lower one may exist. Moves between sites and conformers are taken to be faster than the step. One calculator jumped between all these structures, which is the likely cause of any warning on its trajectory's energy.", "known_errors": ["Against 15 barriers of small molecules on Ru, Rh, Ir and NiAl, derived from measurements (three are those of functionals that match molecular beams, one of them RPBE), the mean absolute error was 0.41 eV (46% of the mean size) in rev-vdW-DF2, 0.50 (55%) in r²SCAN+rVV10, 0.35 (39%) in optB88-vdW and 0.16 (18%) in RPBE. On average rev-vdW-DF2 put the 7 from the gas 0.56 eV (77%) too low, the 5 splittings on the surface 0.29 eV (31%) too low and the 3 recombinations 0.28 eV (22%) too high. In rev-vdW-DF2, 29 differences between them of over 0.2 eV (0.87 on average) were 58% off, and 86% had the right sign. So rev-vdW-DF2 missed our pass mark (0.2 eV and 25%, with differences under 50% off and 85% right in sign). RPBE met it. Trends between faces are barely tested. No measured case had a halogen, a precursor or a large ligand, or was on Mo or a silicide.", "A random 162 steps were searched again on PET-MAD alone, about three times as hard and from another seed. In rev-vdW-DF2 its top was over 0.1 eV lower (about 14% of a typical barrier) in 24, and that much higher in 11. Only 10 of the lower ones were converged saddles that lead to the products, and those were at most 0.5 eV lower.", "As a test of the program alone, VASP made r²SCAN+rVV10 single points on the same structures for 1099 steps of smaller fragments without spin. Its barriers differed from our DFT code's by a mean 0.004 eV (0.6% of their mean size), and by at most 0.03."], "outcome": "The top is a saddle that was converged on DFT's forces, with a negative curvature along its mode. DFT relaxations from its two sides gave the structures before and after it. Those could stop at 0.05 eV/Å, so either may be a shelf and no true minimum.", "top_above_the_reactants_eV": {"rev-vdW-DF2": 0.96, "r²SCAN+rVV10": 1.09, "optB88-vdW": 0.77, "RPBE": 0.9, "range": "0.32 eV, 34% of their mean size (0.32 eV without RPBE)"}, "reaction_energy_eV": {"rev-vdW-DF2": -0.87, "r²SCAN+rVV10": -0.66, "optB88-vdW": -1.11, "RPBE": -0.94, "range": "0.45 eV, 50% of their mean size (0.45 eV without RPBE)", "signs": "agree"}, "rates": {"about": "By transition-state theory, at kT/h over the highest in free energy of the top and the two sides, with no tunnelling, diffusion or count of equivalent paths. Where two fragments meet, a constant is per site, and is to be multiplied by both coverages. The adsorbate's atoms vibrate harmonically on a rigid slab, with imaginary modes and those under 50 cm⁻¹ raised to that, which understates the entropy of what is loosely bound.", "°C": [200, 300, 400], "forward": {"rev-vdW-DF2_zero_point_change_to_the_top_eV": -0.06, "rev-vdW-DF2_prefactor_over_the_top_at_300_°C_per_s": "1.4e+13", "log10_rate_constant_per_s": {"rev-vdW-DF2": [3.5, 5.2, 6.5], "r²SCAN+rVV10": [2.1, 4.1, 5.5], "optB88-vdW": [5.5, 6.9, 7.9], "RPBE": [4.2, 5.8, 6.9], "range": [3.4, 2.8, 2.4], "range_without_RPBE": [3.4, 2.8, 2.4]}}, "backward": {"rev-vdW-DF2_zero_point_change_to_the_top_eV": -0.01, "rev-vdW-DF2_prefactor_over_the_top_at_300_°C_per_s": "2.9e+12", "log10_rate_constant_per_s": {"rev-vdW-DF2": [-6.9, -3.5, -1.2], "r²SCAN+rVV10": [-6.0, -2.8, -0.5], "optB88-vdW": [-7.5, -4.0, -1.6], "RPBE": [-7.0, -3.6, -1.2], "range": [1.5, 1.2, 1.1], "range_without_RPBE": [1.5, 1.2, 1.1]}}}, "in_rev-vdW-DF2": {"apart": {"CC(O)CHC(C)O*": "C to 2 Al and 2 Cu (×2); C to 1 Al (×3); O to 1 Al (×2)", "CCCHC(C)O*": "C to 2 Al; C to 1 Al (×3); C to 1 Al and 2 Cu; O to 1 Al", "O*": "O to 2 Al"}, "along_the_path": {"before": {"eV_against_the_top_on_the_structures_mesh": -0.91, "parting_C6–O8_Å": 1.36, "bonded": "C to 2 Al and 2 Cu; C to 1 Al and 1 Cu; O to 1 Al (×2); C to 1 Cu; C to 1 Al; C to 2 Al"}, "top": {"eV_against_the_top_on_the_structures_mesh": 0.0, "parting_C6–O8_Å": 1.9, "bonded": "C to 2 Al and 2 Cu; C to 1 Al and 1 Cu; O to 1 Al; C to 1 Al; C to 2 Al; O to 2 Al"}, "after": {"eV_against_the_top_on_the_structures_mesh": -1.17, "parting_C6–O8_Å": 3.33, "bonded": "C to 2 Al and 2 Cu; C to 1 Al (×2); O to 1 Al; C to 2 Al; O to 2 Al"}}, "at_the_top": {"bonds_to_the_slab_Å": {"C1–Al(s)": [1.95, 2.07], "C1–Cu(s)": [2.03, 2.14], "C2–Al(s)": [2.27], "C2–Cu(s)": [2.28], "O3–Al(s)": [1.86], "C6–Al(s)": [2.43], "C7–Al(s)": [1.98, 1.99], "O8–Al(s)": [1.81, 1.86]}, "own_bonds_Å": {"C1–C2": 1.45, "C2–O3": 1.35, "C2–C4": 1.44, "C4–H5": 1.09, "C4–C6": 1.42, "C6–C7": 1.32}, "bader_charge_e": -4.8, "bader_charges_e": {"C1": -1.43, "C2": 0.54, "O3": -1.27, "C4": -0.05, "H5": 0.08, "C6": -0.15, "C7": -1.07, "O8": -1.45}, "work_function_eV": {"clean": 4.09, "with_it": 4.69}, "d_band_centre_of_the_bonded_atoms_when_clean_eV": -3.45, "largest_move_of_a_slab_atom_Å": 1.41, "wavenumbers_cm-1": "373i 146 196 228 277 323 368 379 467 489 516 525 576 647 702 741 790 949 1009 1151 1230 1326 1586 3098", "structure_Å": "C1 0.00 0.00 0.69; C2 0.94 0.01 1.78; O3 1.50 1.21 2.05; C4 1.49 -1.21 2.30; H5 2.38 -1.18 2.93; C6 0.79 -2.42 2.07; C7 -0.34 -2.98 1.69; O8 2.10 -3.74 1.68; Al(s) -0.96 -1.66 0.35; Cu(s) -1.48 1.20 -0.02; Cu(s) 1.78 -0.82 -0.17; Al(s) 1.04 1.75 0.32; Al(s) 0.62 -4.55 0.91; Al(s) 2.92 -3.13 0.19"}}, "notes_on_the_results": {"doubts": ["CCCHC(C)O* moves an atom of the slab by 0.79 Å, so it doesn't simply lie on the face as that was cut.", "The top moves an atom of the slab by 1.41 Å, so it doesn't simply lie on the face as that was cut."]}, "run_times": ["a search for a fragment's poses with the learned potential PET-MAD (123 atoms): 1,118 s on 16 vCPUs (AMD EPYC).", "a search for a step's saddles with the learned potential PET-MAD (123 atoms): 554 s on 16 vCPUs (AMD EPYC).", "rev-vdW-DF2 search for a saddle and its ends in our DFT code, with the learned potential PET-MAD choosing the steps, 2 runs (123 atoms): 873 to 1,044 s each on 16 vCPUs (AMD EPYC, Intel Xeon).", "rev-vdW-DF2 relaxation of a slab in our DFT code (115 atoms): 109 s on 16 vCPUs (Intel Xeon).", "rev-vdW-DF2 single point on a slab in our DFT code, with a search for lower electronic states, 3 runs (115 to 123 atoms): 61 to 1,722 s each on 16 vCPUs (Intel Xeon).", "r²SCAN+rVV10 single point on a slab in our DFT code, with a search for lower electronic states, 2 runs (115 to 123 atoms): 171 to 292 s each on 16 vCPUs (AMD EPYC).", "optB88-vdW single point on a slab in our DFT code, with a search for lower electronic states, 2 runs (115 to 123 atoms): 69 to 266 s each on 16 vCPUs (AMD EPYC, Intel Xeon).", "RPBE single point on a slab in our DFT code, with a search for lower electronic states, 2 runs (115 to 123 atoms): 43 to 86 s each on 16 vCPUs (AMD EPYC).", "searches for saddles and their ends with a learned potential, and not DFT (123 atoms): 28 s on one shared H100.", "rev-vdW-DF2 force constants of an adsorbate by finite differences in our DFT code, 2 runs (123 atoms): 470 to 1,548 s each on 16 vCPUs (AMD EPYC, Intel Xeon)."]}